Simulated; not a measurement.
{"material": "amorphous SiO₂/largely crystalline HfO₂ with an oxide layer of 50% Sm and 50% V", "family": "dipole layers between amorphous silica and largely crystalline hafnia", "design": {"dopant": "Sm", "codopant": "V", "share": 50}, "added_cations_1e14_per_cm2": {"Sm": 3.63, "V": 3.63}, "method": "Learned potentials made this structure. NEP89 quenched the two films, and PET-MAD relaxed them, and then, with every mass set to 25 u, melted the middle of the stack at 5000 K, held it at 3200 K for 4.5 ps, cooled it to 1400 K in 9 ps and then to 100 K, and relaxed it. r²SCAN in our DFT code at 500 eV (PAW, Γ point, dipole correction) then relaxed it for up to 12 steps, towards 0.12 eV/Å. Atoms tagged 0 stayed where the potentials put them, and those tagged 2 moved as one body. The undoped stacks' and crystalline oxides' values were calculated beforehand in our DFT code, with the same PAW files. A threshold shift is the vacuum step of a blank, which is the same stack with a layer of HfO₂, less this stack's. The learned potential is poor for open 4f shells, so it melted Y in place of Sm, and only the DFT relaxation tells the two apart. There Sm is trivalent, with its 4f electrons held in the core, so their levels are left out of the gap.", "check_against_measurements": "This method missed its check: for six elements, differences between mean shifts were 0.32 V off, where 0.25 was allowed and predicting no change gives 0.44. That supports a large change's direction, and not its size. The other quantities are unchecked. No measured shift was compared for Sm. No measured shift was compared for V.", "limits": "There is no silicon channel, gate metal or fixed charge, and the layer was put at the interface by hand. The potentials have no explicit long-range electrostatics. PET-MAD's energies favour large dipoles more than r²SCAN's do, so it probably exaggerates differences between layers. The slab's free faces can set its gap. The melt's height is fixed by an assumed volume for each oxide, which the added thickness mostly repeats.", "note": "This is one small glass. Its step scatters from glass to glass by 0.6 to 1.2 V, depending on the layer, so only the mean of many is a prediction. A state's shares are as our DFT code divides it among the atoms, and another division would give other shares.", "caution": "Some of these results are doubtful; see the notes after them.", "zero_of_the_shifts": "The blank only adds HfO₂ to HfO₂, which should shift nothing, yet its vacuum step lies 0.26 ± 0.05 V from that of the stack with no layer, for an unknown cause. So the zero of these shifts is unsure by about that much, and those from the blank were mostly more negative than the measured ones. This layer's mean shift is negative from the blank and positive from the stack with no layer, so the calculation doesn't show which way it moves a threshold.", "threshold_shift_of_all_cells_V": {"mean": -0.241, "standard_error": 0.066, "cells": 127, "mean_from_the_stack_with_no_layer": 0.026}, "r2SCAN": {"vacuum_step_hafnia_less_silica_eV": -0.398, "slab_gap_eV": 2.397, "highest_filled_state_shares": {"O": 0.95, "Si": 0.0, "Hf": 0.03, "Sm": 0.02, "V": 0.0}, "lowest_empty_state_shares": {"O": 0.25, "Si": 0.0, "Hf": 0.02, "Sm": 0.01, "V": 0.71}, "threshold_shift_V": -0.149, "largest_force_left_eV_per_angstrom": 0.062, "dopants": {"Sm": {"effective_coordination_number": 5.76, "oxygen_bond_angstrom": 2.34, "share_of_its_oxygens_on_Si": 0.19, "share_of_its_oxygens_on_Hf": 0.76}, "V": {"effective_coordination_number": 3.8, "oxygen_bond_angstrom": 1.72, "share_of_its_oxygens_on_Si": 0.06, "share_of_its_oxygens_on_Hf": 0.5}}, "Si_O_Si_bridges": 46, "oxygens_on_one_Si": 4, "O_O_bonds": 0}, "structure_from_the_learned_potentials": {"cell_angstrom": [10.5, 10.5, 30.0], "elements": "O O Si Si O O O O O Si O O O Si Si Si O O Si O Si O O Si O Si O Si O O O O O O O Si Si O Si O Si Si Si O O O Si Si O Si O O O O Si O O Si O O O O O O Si O O O O O Si O Hf O O O O Hf Hf Hf O O O O O Hf O Hf O Hf O O O O Hf Hf O O Hf O O O Hf Hf Hf O O O O Hf O O Hf O O Hf Hf O O O O O O O O Hf O Hf O O O O Hf O O O Hf Hf O Hf O O Hf O O O O O O Sm O O O O O V V O V O Sm Sm Sm O O V O O", "tags": "010111000101001111101011001110110110000000100001010000011011101101010011221212221111212121112222121211121222112221121122122111121112122122211212111111111111111111111111", "positions_angstrom": [[4.548, 9.423, 6.445], [9.688, 3.563, 9.585], [1.286, 8.733, 9.054], [1.586, 1.872, 10.047], [3.704, 1.704, 13.418], [2.936, 0.955, 10.377], [8.358, 1.677, 8.616], [8.595, 7.397, 7.909], [8.01, 4.345, 7.721], [4.46, 6.344, 10.446], [7.079, 8.586, 5.956], [0.556, 1.401, 11.193], [4.397, 6.359, 8.832], [4.321, 5.8, 7.336], [5.429, 8.772, 12.192], [3.292, 0.113, 13.371], [8.838, 8.378, 10.478], [8.08, 4.171, 11.676], [9.416, 4.61, 10.792], [0.946, 1.65, 8.598], [9.352, 7.313, 9.373], [2.76, 8.645, 8.367], [5.835, 1.128, 9.8], [4.143, 3.017, 12.575], [8.089, 6.135, 5.73], [7.242, 4.876, 6.376], [6.872, 9.403, 11.765], [4.318, 1.685, 9.906], [4.37, 9.989, 12.358], [6.336, 0.711, 5.474], [4.767, 7.821, 11.019], [2.944, 5.85, 10.905], [6.229, 2.314, 7.513], [5.481, 7.958, 13.578], [2.828, 4.035, 12.643], [0.662, 1.818, 6.987], [0.393, 9.435, 6.38], [3.767, 2.085, 8.447], [6.037, 2.273, 5.915], [2.039, 2.406, 6.411], [8.977, 3.139, 8.185], [6.831, 1.205, 8.514], [0.638, 10.362, 11.728], [0.237, 0.528, 6.081], [6.647, 10.227, 7.893], [4.456, 2.57, 5.774], [3.451, 2.866, 7.03], [8.435, 8.909, 11.994], [1.895, 8.942, 5.938], [1.976, 4.595, 11.322], [9.952, 2.892, 6.902], [6.951, 3.549, 5.404], [3.434, 4.455, 7.312], [9.718, 8.455, 5.786], [8.378, 7.651, 6.322], [4.495, 2.832, 11.015], [1.981, 3.44, 10.189], [3.227, 8.516, 6.793], [9.65, 10.001, 12.218], [2.753, 7.19, 14.096], [1.755, 10.331, 12.923], [3.613, 6.975, 6.465], [8.381, 8.076, 13.361], [5.661, 5.404, 11.068], [6.135, 9.835, 6.395], [8.922, 5.933, 10.055], [0.512, 7.299, 9.231], [0.746, 8.278, 18.626], [0.296, 9.447, 7.993], [5.799, 5.492, 6.77], [6.669, 4.79, 12.244], [1.198, 9.43, 10.505], [1.464, 0.162, 23.066], [5.299, 8.916, 22.587], [3.896, 7.186, 20.725], [0.096, 0.166, 24.539], [9.248, 0.125, 20.567], [9.301, 1.912, 24.167], [1.463, 7.162, 23.065], [9.301, 8.91, 24.169], [3.188, 7.835, 16.71], [2.896, 3.556, 17.396], [1.21, 7.243, 20.933], [5.755, 6.22, 15.839], [5.344, 7.165, 24.545], [5.034, 9.009, 20.499], [8.156, 0.162, 24.595], [4.986, 5.479, 20.519], [2.576, 1.912, 22.783], [7.564, 3.826, 19.304], [1.09, 3.607, 20.947], [3.432, 9.003, 19.116], [0.096, 7.165, 24.54], [8.156, 3.663, 24.594], [4.048, 8.911, 24.17], [6.712, 7.162, 23.072], [3.638, 5.527, 18.827], [0.048, 5.418, 22.582], [7.612, 7.137, 19.296], [7.824, 1.912, 22.783], [0.575, 2.402, 18.678], [6.46, 0.164, 20.907], [7.175, 7.596, 14.95], [1.463, 3.662, 23.066], [2.401, 7.152, 19.266], [8.155, 7.161, 24.596], [5.344, 0.164, 24.544], [7.825, 5.413, 22.782], [1.134, 5.455, 19.064], [2.342, 3.786, 19.348], [7.826, 8.912, 22.783], [5.344, 3.664, 24.546], [4.048, 5.412, 24.172], [9.697, 0.23, 17.08], [6.414, 3.681, 20.938], [4.049, 1.911, 24.172], [10.017, 8.727, 17.038], [6.457, 7.16, 20.965], [0.049, 8.917, 22.583], [5.298, 5.417, 22.588], [9.078, 3.749, 20.818], [0.096, 3.664, 24.538], [2.903, 3.663, 24.594], [2.058, 0.125, 17.863], [5.533, 3.769, 13.037], [5.011, 1.853, 20.283], [3.899, 3.756, 20.659], [6.713, 0.161, 23.072], [1.244, 0.041, 20.607], [3.914, 0.167, 20.885], [9.116, 7.19, 20.764], [2.904, 0.162, 24.594], [10.209, 5.437, 20.491], [0.048, 1.917, 22.581], [2.577, 8.913, 22.779], [5.857, 3.077, 18.464], [9.3, 5.412, 24.168], [6.712, 3.663, 23.072], [5.297, 1.918, 22.588], [10.04, 2.007, 20.454], [6.466, 9.173, 15.9], [2.903, 7.162, 24.593], [10.234, 8.863, 20.42], [2.576, 5.413, 22.781], [8.8, 8.768, 18.802], [9.366, 2.853, 16.597], [8.782, 5.455, 18.947], [0.823, 8.582, 15.515], [3.392, 9.909, 14.877], [4.956, 4.649, 17.207], [8.446, 2.054, 19.082], [0.365, 4.855, 11.576], [6.866, 5.797, 13.447], [1.302, 4.866, 15.673], [6.266, 5.592, 18.888], [2.564, 0.178, 19.42], [10.5, 1.838, 17.03], [8.664, 7.523, 16.352], [2.482, 8.338, 15.257], [5.356, 0.524, 18.615], [4.806, 9.511, 17.121], [4.627, 5.894, 14.045], [7.558, 0.101, 18.948], [6.154, 8.552, 18.799], [3.122, 1.856, 19.39], [2.28, 3.626, 15.789], [1.271, 2.089, 15.812], [3.873, 4.1, 15.173]]}, "structure_after_r2SCAN": {"cell_angstrom": [10.5, 10.5, 30.0], "elements": "O O Si Si O O O O O Si O O O Si Si Si O O Si O Si O O Si O Si O Si O O O O O O O Si Si O Si O Si Si Si O O O Si Si O Si O O O O Si O O Si O O O O O O Si O O O O O Si O Hf O O O O Hf Hf Hf O O O O O Hf O Hf O Hf O O O O Hf Hf O O Hf O O O Hf Hf Hf O O O O Hf O O Hf O O Hf Hf O O O O O O O O Hf O Hf O O O O Hf O O O Hf Hf O Hf O O Hf O O O O O O Sm O O O O O V V O V O Sm Sm Sm O O V O O", "tags": "010111000101001111101011001110110110000000100001010000011011101101010011221212221111212121112222121211121222112221121122122111121112122122211212111111111111111111111111", "positions_angstrom": [[4.548, 9.423, 6.445], [9.701, 3.596, 9.563], [1.286, 8.733, 9.054], [1.6, 1.928, 10.027], [3.718, 1.75, 13.374], [2.93, 0.998, 10.38], [8.358, 1.677, 8.616], [8.595, 7.397, 7.909], [8.01, 4.345, 7.721], [4.482, 6.375, 10.431], [7.079, 8.586, 5.956], [0.559, 1.477, 11.168], [4.397, 6.359, 8.832], [4.321, 5.8, 7.336], [5.467, 8.876, 12.1], [3.314, 0.172, 13.246], [8.864, 8.446, 10.407], [8.113, 4.176, 11.66], [9.435, 4.633, 10.779], [0.946, 1.65, 8.598], [9.356, 7.326, 9.361], [2.76, 8.645, 8.367], [5.834, 1.141, 9.797], [4.183, 3.074, 12.566], [8.089, 6.135, 5.73], [7.242, 4.876, 6.376], [6.908, 9.486, 11.661], [4.322, 1.709, 9.91], [4.398, 10.094, 12.208], [6.336, 0.711, 5.474], [4.806, 7.855, 10.983], [2.97, 5.901, 10.914], [6.229, 2.314, 7.513], [5.524, 8.122, 13.51], [2.836, 4.062, 12.593], [0.662, 1.818, 6.987], [0.393, 9.435, 6.38], [3.767, 2.085, 8.447], [6.037, 2.273, 5.915], [2.039, 2.406, 6.411], [8.977, 3.139, 8.185], [6.831, 1.205, 8.514], [0.636, 10.431, 11.678], [0.237, 0.528, 6.081], [6.647, 10.227, 7.893], [4.456, 2.57, 5.774], [3.451, 2.866, 7.03], [8.459, 8.978, 11.913], [1.895, 8.942, 5.938], [1.991, 4.636, 11.283], [9.952, 2.892, 6.902], [6.951, 3.549, 5.404], [3.434, 4.455, 7.312], [9.718, 8.455, 5.786], [8.378, 7.651, 6.322], [4.49, 2.875, 10.992], [1.995, 3.499, 10.131], [3.227, 8.516, 6.793], [9.646, 10.088, 12.157], [2.646, 7.378, 13.742], [1.769, 10.386, 12.847], [3.613, 6.975, 6.465], [8.425, 8.108, 13.248], [5.669, 5.43, 11.051], [6.135, 9.835, 6.395], [8.915, 5.966, 10.074], [0.512, 7.299, 9.231], [0.791, 8.392, 18.33], [0.296, 9.447, 7.993], [5.799, 5.492, 6.77], [6.708, 4.813, 12.212], [1.196, 9.472, 10.477], [1.548, 0.274, 22.778], [5.383, 9.028, 22.298], [3.965, 7.27, 20.443], [0.179, 0.278, 24.25], [9.307, 0.244, 20.307], [9.385, 2.023, 23.878], [1.547, 7.274, 22.776], [9.385, 9.022, 23.88], [3.024, 7.799, 16.415], [2.944, 3.607, 17.106], [1.276, 7.352, 20.639], [5.713, 6.41, 15.69], [5.428, 7.277, 24.256], [5.111, 9.108, 20.198], [8.24, 0.273, 24.306], [5.077, 5.592, 20.245], [2.66, 2.024, 22.494], [7.709, 3.904, 19.104], [1.186, 3.711, 20.656], [3.474, 9.057, 18.864], [0.18, 7.277, 24.251], [8.239, 3.774, 24.305], [4.132, 9.022, 23.882], [6.796, 7.274, 22.783], [3.729, 5.607, 18.538], [0.132, 5.53, 22.293], [7.701, 7.221, 18.986], [7.908, 2.024, 22.494], [0.693, 2.504, 18.357], [6.521, 0.304, 20.592], [7.228, 7.663, 14.856], [1.547, 3.774, 22.777], [2.464, 7.237, 18.982], [8.239, 7.273, 24.307], [5.428, 0.276, 24.255], [7.908, 5.525, 22.493], [1.212, 5.551, 18.778], [2.421, 3.887, 19.067], [7.91, 9.023, 22.494], [5.428, 3.776, 24.257], [4.132, 5.523, 23.883], [9.734, 0.331, 16.811], [6.503, 3.79, 20.688], [4.133, 2.023, 23.883], [10.015, 8.811, 16.824], [6.545, 7.242, 20.665], [0.133, 9.028, 22.294], [5.382, 5.529, 22.299], [9.185, 3.833, 20.574], [0.179, 3.775, 24.249], [2.987, 3.775, 24.305], [2.274, 0.209, 17.529], [5.618, 3.763, 12.965], [5.078, 1.954, 20.061], [3.994, 3.869, 20.375], [6.797, 0.273, 22.783], [1.305, 0.18, 20.251], [3.954, 0.24, 20.624], [9.191, 7.299, 20.463], [2.988, 0.274, 24.305], [10.295, 5.548, 20.215], [0.132, 2.029, 22.292], [2.661, 9.024, 22.49], [6.045, 2.958, 18.292], [9.384, 5.524, 23.879], [6.796, 3.774, 22.783], [5.381, 2.029, 22.299], [10.166, 2.08, 20.164], [6.683, 9.327, 15.752], [2.987, 7.274, 24.304], [10.286, 8.993, 20.152], [2.66, 5.524, 22.492], [8.838, 8.904, 18.554], [9.402, 2.997, 16.306], [8.893, 5.533, 18.681], [0.711, 8.716, 15.191], [3.412, 9.933, 14.718], [5.082, 4.591, 16.961], [8.659, 2.192, 18.756], [0.387, 4.89, 11.546], [6.889, 5.878, 13.36], [1.442, 4.946, 15.342], [6.384, 5.598, 18.619], [2.686, 0.286, 19.119], [10.51, 1.959, 16.759], [8.678, 7.483, 16.279], [2.361, 8.422, 14.994], [5.255, 0.5, 18.376], [4.774, 9.515, 16.815], [4.536, 6.049, 13.847], [7.572, 0.286, 18.491], [6.195, 8.566, 18.505], [3.207, 1.971, 19.146], [2.346, 3.651, 15.493], [1.296, 2.16, 15.539], [3.976, 4.059, 14.905]]}, "notes_on_the_results": {"known_limit": "Where our DFT code holds a lanthanide's 4f shell in the core, it uses pslibrary's PAW files with an added f projector. That projector was set by agreement with VASP, so a repeat in VASP isn't wholly independent. "}, "run_times": ["melt and quench of 2 cells with the learned potential PET-MAD, 64 runs (168 atoms): 2,203 to 5,305 s each on 4 vCPUs (AMD EPYC, Intel Xeon).", "r²SCAN relaxation in our DFT code, 128 runs (168 atoms): 153 to 782 s each on 16 vCPUs (AMD EPYC, Intel Xeon).", "HSE06 single point in our DFT code, 4 runs (168 atoms): 536 to 917 s each on 16 vCPUs (AMD EPYC)."]}